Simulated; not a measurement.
{"formula": "Pd5GaAl2", "space_group": "Pbam", "property": "electric field gradients and quadrupole couplings", "method": {"name": "r²SCAN", "program": "our DFT code", "known_error": "In our tests on 74 crystals, 83 quadrupole couplings of various elements lay typically 10% from the measured ones, and within 25% four times in five, though small ones can be far off."}, "notes": ["The gradients are for atoms at rest. Vzz is the tensor's principal value of largest size. A coupling is the size of eQVzz/h, for the isotope's tabulated quadrupole moment Q (Stone, IAEA, INDC(NDS)-0833, 2021). A site's number counts its element's sites in the structure's order."], "caution": "Some of these results are doubtful; see the notes after them.", "values": {"sites": {"Pd1": {"Vzz_1e21_V_per_m2": -7.12, "asymmetry": 0.47, "isotope": "105Pd", "quadrupole_coupling_size_MHz": 114, "highest_NQR_line_MHz": 32.8}, "Pd2": {"Vzz_1e21_V_per_m2": -6.76, "asymmetry": 0.45, "isotope": "105Pd", "quadrupole_coupling_size_MHz": 108, "highest_NQR_line_MHz": 31.2}, "Pd3": {"Vzz_1e21_V_per_m2": -4.22, "asymmetry": 0.11, "isotope": "105Pd", "quadrupole_coupling_size_MHz": 67.4, "highest_NQR_line_MHz": 20.2}, "Ga": {"Vzz_1e21_V_per_m2": 5.12, "asymmetry": 0.69, "isotope": "69Ga", "quadrupole_coupling_size_MHz": 21.2, "highest_NQR_line_MHz": 11.4}, "Al": {"Vzz_1e21_V_per_m2": 1.17, "asymmetry": 0.05, "Vzz_axis": "at 51° to its shortest bond (to Pd)", "isotope": "27Al", "quadrupole_coupling_size_MHz": 4.13, "highest_NQR_line_MHz": 1.24}}}, "structure": {"cell": {"a": 5.411, "b": 10.541, "c": 4.031}, "sites": [["Pd", "2a", 0, 0, 0], ["Pd", "4g", 0.0943, 0.2667, 0], ["Pd", "4h", 0.1892, 0.6062, 0.5], ["Ga", "2c", 0, 0.5, 0], ["Al", "4h", 0.1594, 0.8559, 0.5]], "relaxed_in": "r²SCAN", "starting_structure": "a calculated one from the Alexandria database"}, "ground_state": {"method": "r²SCAN", "program": "our DFT code", "energy_above_hull_meV_per_atom": 6, "magnetic_order": "none"}, "notes_on_the_results": {"notes": ["Among the atoms of Al, Vzz lies along 2 different directions.", "By Löwdin's projections, Al's p orbital along the axis of Vzz holds 0.67 electrons, and the two across it 0.72 each on average. These counts move charge from anions to cations, so they compare only between sites with like neighbours, and to about 0.03 electron. In our tests an imbalance of under 0.2 electron followed the gradient poorly.", "The gradient at Pd1, Pd2 and Pd3 is what is left of large parts that cancel. In our repeats of gradients over 0.3 × 10²¹ V/m² that passed our other checks, our DFT code's and VASP's sizes differed by over a quarter at 3 of 36 sites of Pd and 12 of 55 of Pt.", "At Pd1, Pd2, Pd3 and Ga, a coarser mesh of k-points may change the gradient by up to a quarter, or by 0.04 × 10²¹ V/m² where it is small."]}, "run_times": {"this_property": ["Our DFT code, r²SCAN single point with electric field gradients, 2 runs (16 atoms): 13 s (378 k-points) and 25 s (768 k-points) on 16 vCPUs (AMD EPYC).", "Our DFT code, r²SCAN single point (16 atoms, 378 k-points): 23 s on 16 vCPUs (AMD EPYC).", "Together these used 16 vCPU-minutes."]}}